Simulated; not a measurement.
{"formula": "Ca3SiO5", "space_group": "R3m", "property": "electronic permittivity and Born charges", "method": {"name": "HSE06 perturbation theory, with the ions held, on the structure from r²SCAN", "program": "dft", "known_error": "In our tests of HSE06 on 19 crystals without moments, the electronic permittivity was typically 2% from the measured one, and at worst 35% too low."}, "notes": ["The indices and the reflectance, at normal incidence, hold well below the gap and above the vibrations, and the polarisability is by Clausius and Mossotti's relation. A single permittivity is a mean over directions, and the single index and the reflectance follow from the mean electronic permittivity. The principal indices are listed lowest first, and the birefringence is their spread.", "Tensors have x along a and y in the plane of a and b, and a Born tensor is that of the atom at its site's listed position, with a row for each direction of the field. An element's sites are numbered in the structure's order.", "The structure's stability wasn't tested in HSE06.", "The remaining notes are on the crystal's structure and ground state.", "The gap in r²SCAN is typically 20 to 30% too narrow, by our tests."], "values": {"electronic_permittivity": 2.9, "refractive_index": 1.7, "principal_refractive_indices": [1.701, 1.701, 1.703], "birefringence": 0.003, "reflectance_below_the_gap": 0.067, "electronic_polarisability_Å3_per_formula_unit": 11.3, "electronic_permittivity_tensor": [[2.89, 0, 0], [0, 2.89, 0], [0, 0, 2.9]], "born_charges_e": [{"site": "Ca1", "mean": 2.29, "tensor": [[2.36, -0.1, 0], [-0.1, 2.25, 0], [0.07, -0.04, 2.27]]}, {"site": "Ca2", "mean": 2.31, "tensor": [[2.4, -0.15, -0.16], [-0.15, 2.23, 0.09], [-0.16, 0.09, 2.3]]}, {"site": "Ca3", "mean": 2.3, "tensor": [[2.35, -0.12, 0.02], [-0.12, 2.21, -0.01], [-0.04, 0.02, 2.33]]}, {"site": "Si1", "mean": 3.05, "tensor": [[3.15, 0, 0], [0, 3.15, 0], [0, 0, 2.87]]}, {"site": "Si2", "mean": 2.96, "tensor": [[3.01, 0, 0], [0, 3.01, 0], [0, 0, 2.88]]}, {"site": "Si3", "mean": 3.01, "tensor": [[3.08, 0, 0], [0, 3.08, 0], [0, 0, 2.87]]}, {"site": "O1", "mean": -2.18, "tensor": [[-2.15, 0, 0], [0, -2.15, 0], [0, 0, -2.25]]}, {"site": "O2", "mean": -1.9, "tensor": [[-1.65, 0, 0], [0, -1.65, 0], [0, 0, -2.42]]}, {"site": "O3", "mean": -1.95, "tensor": [[-1.74, 0, 0], [0, -1.74, 0], [0, 0, -2.36]]}, {"site": "O4", "mean": -1.94, "tensor": [[-1.74, 0, 0], [0, -1.74, 0], [0, 0, -2.33]]}, {"site": "O5", "mean": -2.2, "tensor": [[-2.16, 0, 0], [0, -2.16, 0], [0, 0, -2.3]]}, {"site": "O6", "mean": -2.18, "tensor": [[-2.08, 0, 0], [0, -2.08, 0], [0, 0, -2.39]]}, {"site": "O7", "mean": -1.93, "tensor": [[-2.3, 0.46, -0.23], [0.46, -1.77, 0.14], [-0.21, 0.12, -1.72]]}, {"site": "O8", "mean": -1.92, "tensor": [[-2.26, 0.34, -0.34], [0.34, -1.87, 0.2], [-0.28, 0.16, -1.65]]}, {"site": "O9", "mean": -1.94, "tensor": [[-2.32, 0.48, 0.25], [0.48, -1.77, -0.15], [0.25, -0.14, -1.73]]}]}, "measured": ["Measured: refractive index 1.718 (hatrurite, at 589 nm, along c).", "Measured: refractive index 1.723 (hatrurite, at 589 nm, in the basal plane).", "Measured: size of the birefringence 0.006 (hatrurite, at 589 nm, approximate value, natural mineral)."], "structure": {"cell": {"a": 7.119, "c": 25.142}, "sites": [["Ca", "9b", 0.1504, 0.8496, 0], ["Ca", "9b", 0.1663, 0.8337, 0.7769], ["Ca", "9b", 0.1829, 0.8171, 0.5547], ["Si", "3a", 0, 0, 0.2239], ["Si", "3a", 0, 0, 0.4379], ["Si", "3a", 0, 0, 0.6587], ["O", "3a", 0, 0, 0.059], ["O", "3a", 0, 0, 0.1595], ["O", "3a", 0, 0, 0.3721], ["O", "3a", 0, 0, 0.5928], ["O", "3a", 0, 0, 0.8294], ["O", "3a", 0, 0, 0.945], ["O", "9b", 0.1239, 0.8761, 0.6816], ["O", "9b", 0.125, 0.875, 0.4599], ["O", "9b", 0.208, 0.792, 0.9109]], "relaxed_in": "r²SCAN", "starting_structure": "a calculated one from the Materials Project"}, "ground_state": {"method": "r²SCAN", "program": "dft", "energy_above_hull_meV_per_atom": 52, "magnetic_order": "none"}, "notes_on_the_results": {"notes": ["The remaining notes are on the crystal's structure and ground state.", "Another structure of this formula, one from the Materials Project in space group P-1, lies 36 meV per atom below the crystal."]}, "run_times": {"this_property": ["HSE06 single point (27 atoms, 2×2×2 k-mesh): 21 s on 16 vCPUs (AMD EPYC).", "HSE06 DFPT permittivity and Born charges with their ground state (27 atoms, 2×2×2 k-mesh): 1.9 min on 16 vCPUs (AMD EPYC).", "Together these used 37 vCPU-minutes."]}}